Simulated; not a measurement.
{"formula": "SrCuScTeS2", "space_group": "Cmcm", "property": "spin–orbit splittings at the band edges", "method": {"name": "r²SCAN with spin–orbit coupling", "program": "dft", "known_error": "In our tests on 11 semiconductors with no atom heavier than tellurium, r²SCAN's split-off energies were typically 5% under the measured ones (in Carrier and Wei, arXiv:cond-mat/0403409), while its gaps are usually too narrow, and its spin splittings have had only one test against measurement (Sakano et al., arXiv:1205.3005)."}, "notes": ["The bands, and so the gap, were made self-consistent with spin–orbit coupling, with no atom moved.", "The crystal has an inversion, which with time reversal keeps every level twofold, so no band's spins are split.", "Coordinates of k are in the reciprocal axes of the conventional cell.", "The remaining notes are on the crystal's structure and ground state.", "r²SCAN puts Cu's and Ag's filled d levels too high, so such a compound's gap is typically 0.6 to 1.1 eV too narrow, and can close."], "values": {"r²SCAN_gap_without_the_coupling_eV": 0.51, "r²SCAN_gap_with_the_coupling_eV": 0.46, "valence_top_at": "Γ", "conduction_bottom_at": "zone-boundary point k = (0, 1, 0)", "valence_spin_splitting_meV": 0, "valence_spin_splitting_coefficient_α_eV_Å": 0, "conduction_spin_splitting_meV": 0, "conduction_spin_splitting_coefficient_α_eV_Å": 0}, "structure": {"cell": {"a": 3.921, "b": 13.939, "c": 10.528}, "sites": [["Sr", "4c", 0, 0.2112, 0.25], ["Cu", "4c", 0, 0.5208, 0.25], ["Sc", "4a", 0, 0, 0], ["Te", "4c", 0, 0.9012, 0.25], ["S", "8f", 0, 0.3853, 0.5715]], "relaxed_in": "r²SCAN", "starting_structure": "a calculated one from the Open Quantum Materials Database"}, "ground_state": {"method": "r²SCAN", "program": "dft", "energy_above_hull_meV_per_atom": 94, "magnetic_order": "none"}, "notes_on_the_results": {"notes": ["Without the coupling, neither edge is a threefold level that lies clear of the other bands, so no split-off energy is given."]}, "run_times": {"this_property": ["r²SCAN+SOC single point with band energies (12 atoms, 81 k-points, with a search for the band edges over many further k-points): 23 s on 16 vCPUs (AMD EPYC)."]}}